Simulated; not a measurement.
{"formula": "CrO2", "space_group": "Pnma", "property": "plasma frequency and Fermi velocity", "method": {"name": "r²SCAN+U (U = 1 eV on Cr)", "program": "The DFT code and BoltzTraP2 26.3.1", "known_error": "In our tests on 28 metals, its plasma frequencies missed the measured ones by 13% in the median and were mostly too high, most of all in the magnets Fe and FeSn, at 1.7 and 2.6 times the measured."}, "notes": ["BoltzTraP2 interpolated the bands from 1856 irreducible k-points. The sums over the Fermi surface are at 300 K, without spin–orbit coupling. The plasma frequency is Drude's, unscreened. All electrons are taken to have one mean free path λ, which isn't calculated. Correlations that make electrons heavier are left out.", "These figures depend on the U, and this method can leave a real Mott insulator metallic.", "These are the figures of the magnetic order that is given, and can change much with that order.", "The remaining notes are on the crystal's structure and ground state.", "r²SCAN+U can choose the wrong magnetic order, or give one to a crystal that really has none."], "caution": "Some of these results are doubtful; see the notes after them.", "structure": {"cell": {"a": 9.192, "b": 2.928, "c": 4.641}, "sites": [["Cr", "4c", 0.1384, 0.25, -0.0121], ["O", "4c", 0.2786, 0.25, 0.6996], ["O", "4c", 0.4612, 0.25, 0.3043]], "relaxed_in": "r²SCAN+U (U = 1 eV on Cr)", "starting_structure": "a calculated one from the Materials Project"}, "values": {"plasma_frequency_eV": 1.01, "rms_fermi_velocity_1e5_m_per_s": 1.75, "resistivity_times_mean_free_path_1e-16_ohm_m2": 88.8, "lowest_plasma_frequency_eV": 0.91, "highest_plasma_frequency_eV": 1.15, "resistivity_times_mean_free_path_along_best_axis_1e-16_ohm_m2": 75.9, "resistivity_times_mean_free_path_along_worst_axis_1e-16_ohm_m2": 109, "spin_polarisation_of_current_percent": 100}, "measured": ["Measured on CrO2 (rutile, P42/mnm): plasma energy 2 eV (film, approximate, decoupled (unscreened) plasma energy, optical reflectivity)."], "ground_state": {"method": "r²SCAN+U", "program": "dft", "energy_above_hull_meV_per_atom": 76, "magnetic_order": "ferromagnetic"}, "notes_on_the_results": {"notes": ["The plasma frequency is 1.15 eV along a, 0.95 along b and 0.91 along c, with a root mean square of 1.01.", "The resistivity times λ is 75.9 × 10⁻¹⁶ Ω m² along a, 87.9 along b and 109 along c, with a harmonic mean of 88.8.", "The mean plasma frequency is 1.01 eV for the majority spin and 0.00 eV for the minority spin, which add in squares. In these sums the two spins have 0.13 and 0.00 states per eV and atom. With one relaxation time, the current's spin polarisation is 100%, in favour of the majority spin.", "In this method it has few carriers, whose number rests on a slight overlap of the bands, so these figures are only rough.", "The remaining notes are on the crystal's structure and ground state.", "The crystal lies 76 meV per atom above another structure of this formula, one from the Materials Project in space group P4_2/mnm.", "The crystal comes out as a metal with its U, which suits insulators: a U favours moments, and an order of charges or orbitals that would open a gap can be missed."]}, "run_times": {"this_property": ["r²SCAN+U single point with band energies, 9 runs (12 atoms, 704 k-points, spin-polarised): from 17 s (bands at 320 k-points) to 32 s (bands at 619 k-points) on 16 vCPUs (AMD EPYC), summing to 3.8 min.", "BoltzTraP2, band interpolation and Boltzmann transport, 4 runs (12 atoms, 6 bands): from 3 s (115 irreducible k-points) to 21 s (1,856 irreducible k-points) on 4 vCPUs (AMD EPYC), summing to 32 s.", "Together these used 63 vCPU-minutes."]}}